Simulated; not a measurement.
{"formula": "VPd12Ga3", "space_group": "P4/mmm", "property": "relaxed structure and formation energy", "method": {"name": "r²SCAN", "program": "dft", "known_error": "On magnetic metals in our tests, it missed measured formation enthalpies by 0.08 eV per atom and volumes by 2% on average. Its competing phases and elements may have used any of our builds. Put on one zero, their energies agreed within 0.13 meV per atom in nine of ten, but about one magnetic run in fifty ended in another state."}, "notes": ["A learned potential took the relaxation's first steps, and DFT finished it. No distortion of lower symmetry was looked for, except any that an order of spins or orbitals brings, so the crystal may be unstable against one.", "The hull is built from a list of measured and predicted phases of these elements, in the same method. Most of those were relaxed by a learned potential and then loosely by DFT, which in a few left the potential's cell as it was.", "In our tests the cohesive energies of 22 transition metals missed by 0.4 eV per atom on average, and a compound carries its elements' errors in proportion.", "The states at the Fermi level are averaged over about 0.1 eV.", "A label such as Pd1 counts that element's sites, in the structure's order.", "The formation energy is relative to bcc V, fcc Pd (ferromagnetic in r²SCAN, unlike the real metal; the moments lower that metal by about 10 meV per Pd atom) and α-Ga.", "Our list of phases has no other structure of this formula, so none was compared.", "r²SCAN can give a metal moments that are too large, or that the real one lacks, and can choose the wrong order."], "structure": {"cell": {"a": 3.875, "c": 15.566}, "sites": [["V", "1a", 0, 0, 0], ["Pd", "1c", 0.5, 0.5, 0], ["Pd", "1d", 0.5, 0.5, 0.5], ["Pd", "2h", 0.5, 0.5, 0.2477], ["Pd", "4i", 0, 0.5, 0.1222], ["Pd", "4i", 0, 0.5, 0.3743], ["Ga", "1b", 0, 0, 0.5], ["Ga", "2g", 0, 0, 0.2541]], "relaxed_in": "r²SCAN", "before_relaxation": {"source": "a calculated one from the Alexandria database", "space_group": "P4/mmm", "cell": {"a": 3.91, "c": 15.683}, "sites": [["V", "1a", 0, 0, 0], ["Pd", "1c", 0.5, 0.5, 0], ["Pd", "1d", 0.5, 0.5, 0.5], ["Pd", "2h", 0.5, 0.5, 0.2468], ["Pd", "4i", 0, 0.5, 0.1202], ["Pd", "4i", 0, 0.5, 0.3739], ["Ga", "1b", 0, 0, 0.5], ["Ga", "2g", 0, 0, 0.254]]}}, "values": {"formation_energy_eV_per_atom": -0.424, "energy_above_hull_meV_per_atom": 31, "cohesive_energy_eV_per_atom": 4.32, "band_gap_eV": 0.0, "states_at_fermi_level_per_eV_per_atom": 0.74, "unenhanced_sommerfeld_coefficient_mJ_per_K2_per_mol_of_atoms": 1.74, "density_g_per_cm3": 10.92, "volume_Å3_per_atom": 14.61, "magnetic_order": "antiferromagnetic", "kind_of_order_is_decided_in_this_method": true, "net_moment_μB_per_formula_unit": 0.0, "dimensions_of_bonding": 3, "is_polar": false, "nearest_neighbours_Å": {"Pd–Ga": 2.69, "Pd–Pd": 2.71, "V–Pd": 2.71}, "neighbours": {"V": "12 Pd (8 at 2.71 and 4 at 2.74 Å) [cuboctahedron]", "Pd1": "8 Pd at 2.71 Å and 4 V at 2.74 Å [cuboctahedron]", "Pd2, Pd3 and Pd5": "4 Ga at 2.69 to 2.75 Å and 8 Pd at 2.74 to 2.76 Å [cuboctahedron]", "Pd4": "2 V at 2.71 Å, 8 Pd (2 at 2.71, 4 at 2.74 and 2 at 2.75 Å) and 2 Ga at 2.82 Å [cuboctahedron]", "Ga1 and Ga2": "12 Pd at 2.69 to 2.82 Å [cuboctahedron]"}, "shortest_distances_of_other_pairs_Å": {"Ga–Ga": 3.83, "V–V": 3.88, "V–Ga": 3.96}, "lowest_mixture_of_other_formulas": [{"formula": "Pd13Ga5", "space_group": "C2/m", "share_of_atoms": 0.675, "formation_energy_eV_per_atom": -0.558, "structure_is_from": "the Materials Project"}, {"formula": "VPd5", "space_group": "Cmmm", "share_of_atoms": 0.225, "formation_energy_eV_per_atom": -0.224, "structure_is_from": "Alexandria"}, {"formula": "VPd3", "space_group": "I4/mmm", "share_of_atoms": 0.1, "formation_energy_eV_per_atom": -0.278, "structure_is_from": "the Materials Project"}], "energy_above_that_mixture_meV_per_atom": 31}, "run_times": {"relaxation_and_ground_state": ["The learned potential PET-OMat, first guess at the structure, which DFT may not use (16 atoms): 10 s on 4 vCPUs (AMD EPYC).", "r²SCAN single point, 4 runs (16 atoms): from 25 s (36 k-points, spin-polarised) to 82 s (200 k-points, spin-polarised, light settings) on 4 vCPUs (Intel Xeon), summing to 3.5 min.", "r²SCAN single point, 9 runs (spin-polarised): from 11 s (16 atoms, 243 k-points, light settings) to 94 s (32 atoms, 384 k-points) on 16 vCPUs (AMD EPYC), summing to 5.0 min.", "r²SCAN relaxation, 3 runs (spin-polarised): from 30 s (16 atoms, 196 k-points, 8 steps) to 2.6 min (32 atoms, 384 k-points, 4 steps) on 16 vCPUs (AMD EPYC), summing to 3.9 min.", "r²SCAN single point with band energies (32 atoms, 384 k-points, bands at 69 k-points, spin-polarised): 2.6 min on 16 vCPUs (AMD EPYC).", "Together these used 3.3 vCPU-hours."]}}